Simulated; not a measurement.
{"formula": "PbO2", "space_group": "Pbcn", "property": "Seebeck coefficient against doping and temperature", "of": {"carriers": "holes"}, "method": {"name": "Boltzmann equation at a constant relaxation time, on r²SCAN's bands with spin–orbit coupling", "program": "The DFT code and BoltzTraP2 26.3.1", "known_error": "In our tests on six undoped semimetals at 300 K, it had the wrong sign in four, and missed the measured coefficients by 9 to 177 μV/K. In later tests with the DFT code on ScAs and WSi₂, whose bands overlap by over 1 eV, it had the right signs, and missed their small coefficients by up to 7 μV/K. In our tests on 18 doped crystals with gaps under 1 eV in r²SCAN, it missed 76 measured coefficients by 24 μV/K in the median, and nine in ten by under 100."}, "notes": ["BoltzTraP2 interpolated the bands from 219 k-points that symmetry leaves distinct, and misses further points near the edges by about 2 meV.", "Each mass is that of one parabolic band with as many holes and the same conductivity or Seebeck coefficient. Those are of the holes alone, and count the undoped crystal's own among them.", "The values without an axis are for grains of all orientations side by side.", "While one sign of carrier conducts, the coefficient depends on how the relaxation time changes with energy, and not on its length. The second set of values has scattering in proportion to the density of states, which in doped crystals missed measurements by more, nearly always falling short, and sometimes had the wrong sign. Among undoped semimetals it had the measured sign in CoSi, NbP, NbAs, TaAs and ScAs, but on r²SCAN's bands not in Fe₂VAl.", "Doping only moves the Fermi level in the static crystal's bands, which is crude at 10²¹ per cm³. Phonon drag and polarons are left out, and whether the crystal can be so doped or so heated isn't calculated."], "caution": "Some of these results are doubtful; see the notes after them.", "structure": {"cell": {"a": 5.044, "b": 5.949, "c": 5.479}, "sites": [["Pb", "4c", 0, 0.179, 0.25], ["O", "8d", 0.2325, 0.0958, 0.5722]], "relaxed_in": "r²SCAN", "starting_structure": "a measured one from the Crystallography Open Database"}, "values": {"net_doping_per_cm3": [1e+18, 1e+19, 1e+20, 1e+21], "seebeck_coefficient_microvolt_per_K": {"300 K": [-52, -45, 58, 145], "600 K": [-59, -58, -44, 112], "900 K": [-64, -64, -61, 23]}, "seebeck_coefficient_with_scattering_by_density_of_states_microvolt_per_K": {"300 K": [-107, -116, -164, -193], "600 K": [-62, -64, -83, -167], "900 K": [-49, -50, -60, -114]}, "seebeck_coefficient_by_axis_microvolt_per_K": {"a": {"300 K": [-54, -46, 50, 142], "600 K": [-57, -56, -42, 116], "900 K": [-60, -60, -56, 31]}, "b": {"300 K": [-21, -6, 124, 143], "600 K": [-49, -47, -19, 136], "900 K": [-60, -59, -52, 51]}, "c": {"300 K": [-85, -87, -55, 167], "600 K": [-72, -73, -74, 51], "900 K": [-71, -72, -74, -23]}}, "conductivity_over_relaxation_time_1e18_per_ohm_m_s": {"300 K": [3.2, 3.0, 2.7, 8.0], "600 K": [8.1, 7.9, 6.7, 6.8], "900 K": [14, 13, 12, 8.9]}, "conductivity_over_relaxation_time_by_axis_1e18_per_ohm_m_s": {"a": {"300 K": [3.4, 3.2, 2.9, 7.4], "600 K": [8.4, 8.2, 7.0, 7.1], "900 K": [14, 14, 12, 9.3]}, "b": {"300 K": [3.2, 3.1, 3.4, 14], "600 K": [7.9, 7.7, 6.8, 9.1], "900 K": [13, 13, 12, 9.9]}, "c": {"300 K": [3.0, 2.8, 1.8, 2.7], "600 K": [8.0, 7.8, 6.3, 4.2], "900 K": [14, 13, 12, 7.4]}}, "undoped_seebeck_coefficient_microvolt_per_K": {"300 K": -53, "600 K": -59, "900 K": -64}, "undoped_seebeck_coefficient_with_scattering_by_density_of_states_microvolt_per_K": {"300 K": -106, "600 K": -61, "900 K": -49}, "undoped_seebeck_coefficient_by_axis_microvolt_per_K": {"a": {"300 K": -54, "600 K": -57, "900 K": -60}, "b": {"300 K": -22, "600 K": -49, "900 K": -60}, "c": {"300 K": -85, "600 K": -72, "900 K": -71}}, "undoped_conductivity_over_relaxation_time_1e18_per_ohm_m_s": {"300 K": 3.2, "600 K": 8.1, "900 K": 14}, "undoped_conductivity_over_relaxation_time_by_axis_1e18_per_ohm_m_s": {"a": {"300 K": 3.4, "600 K": 8.5, "900 K": 14}, "b": {"300 K": 3.3, "600 K": 7.9, "900 K": 13}, "c": {"300 K": 3.0, "600 K": 8.0, "900 K": 14}}, "undoped_carriers_of_each_sign_per_cm3": {"300 K": 2.3e+19, "600 K": 6.3e+19, "900 K": 1.1e+20}, "fermi_level_below_the_valence_band_top_eV": {"300 K": [-0.04, -0.03, 0.0, 0.07], "600 K": [-0.15, -0.14, -0.11, 0.0], "900 K": [-0.26, -0.25, -0.22, -0.08]}, "conductivity_mass_in_electron_masses": {"300 K": [2.1, 2.1, 2.3, 3.6], "600 K": [5.5, 5.5, 5.6, 6.2], "900 K": [8.5, 8.5, 8.6, 9.0]}, "seebeck_mass_in_electron_masses": {"300 K": [3.8, 3.9, 4.3, 6.5], "600 K": [7.0, 7.0, 7.0, 7.4], "900 K": [7.4, 7.4, 7.4, 7.4]}, "highest_power_factor_over_relaxation_time_1e10_W_per_m_K2_s": {"300 K": 17, "600 K": 8.5, "900 K": 0.48}, "doping_at_that_power_factor_per_cm3": {"300 K": 1e+21, "600 K": 1e+21, "900 K": 1e+21}, "seebeck_coefficient_at_that_power_factor_microvolt_per_K": {"300 K": 145, "600 K": 112, "900 K": 23}, "overlap_of_these_bands_eV": 0.02}, "ground_state": {"method": "r²SCAN", "program": "dft", "energy_above_hull_meV_per_atom": 0, "magnetic_order": "none"}, "notes_on_the_results": {"notes": ["The undoped crystal's own electrons and holes change the coefficient by 10 μV/K or more up to 10²¹ per cm³ at 300 K, up to 10²¹ at 600 K and up to 10²¹ at 900 K, and the second set's often at heavier doping and lower temperature too. Those values, of which some even have their sign reversed, hang on the overlap, and on giving electrons and holes the same relaxation time. r²SCAN can close a real gap.", "The bands have an overlap of 0.02 eV, against a gap or overlap of under 0.05 eV without spin–orbit coupling. A narrow gap or an overlap can change much with the method, and these results with it.", "Within 0.3 eV of their top, the valence bands have maxima at a point near k = (0.07, 0.03, 0) (2 valleys), at the zone-boundary point k = (0, 0, 0.5) (one valley, 0.08 eV lower), at a point near k = (0, 0.5, 0.17) (2 valleys, 0.14 eV lower), at the zone-boundary point k = (0.5, 0, 0) (one valley, 0.14 eV lower) and further off at other points. Here k is in the reciprocal axes of the conventional cell. Valleys with a barrier of under 15 meV between them count as one.", "If the real crystal has a gap, even HSE06 may leave it too narrow or closed, since the structure was relaxed without one, which can move the bonds that set it.", "The undoped values hang on the overlap, and the coefficient above all on the assumption that electrons and holes have the same relaxation time.", "The highest power factor is sought among the dopings of 10¹⁷ to 10²¹ per cm³ that give the coefficient the carriers' own sign, and leave the Fermi level within 0.5 eV of the overlap. At 300, 600 and 900 K it is still rising at one of those limits. At 900 K its coefficient is under 100 μV/K in size, so the carriers' own conduction of heat would leave a poor thermoelectric.", "The remaining notes are on the crystal's structure and ground state.", "The ground state's bands, in r²SCAN, touch or overlap only slightly, and that functional can close a real gap."]}, "run_times": {"this_property": ["r²SCAN+SOC single point with band energies, 4 runs (12 atoms, 300 k-points): from 18 s (bands at 92 k-points) to 23 s (bands at 54 k-points) on 16 vCPUs (AMD EPYC), summing to 81 s.", "BoltzTraP2, band interpolation and Boltzmann transport (12 atoms, 12 bands, 219 irreducible k-points): 13 s on 4 vCPUs (AMD EPYC).", "BoltzTraP2, band interpolation and search for valleys (12 atoms, 12 bands, 219 irreducible k-points): 12 s on 4 vCPUs (AMD EPYC).", "Together these used 23 vCPU-minutes."]}}